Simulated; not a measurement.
{"formula": "Ca2Rh5GaGe2", "space_group": "P4/mbm", "property": "optical response and colour of a metal", "method": {"name": "r²SCAN", "program": "dft", "known_error": "In our tests on 21 metals, its reflectance near 633 nm missed the measured one by 4 percentage points in the median, but by 19 to 28 in copper, TiN and AuAl₂, and in an earlier test by 38 in VN."}, "notes": ["The spectrum is that of independent particles, without local fields or spin–orbit coupling. The free electrons' damping isn't calculated, but taken as 0.1 eV. The transitions between bands are smeared by 0.1 eV, and their lifetimes, which would smooth peaks and dips, are left out.", "A reflectance is a flat surface's at normal incidence, and the colour is that of its mirror reflection in daylight. They and ε are means over polarisations. The film is free-standing and has that mean ε, and the sunlight is AM1.5G. The sphere is far smaller than the wavelength, and a value for a range is a mean over photon energy.", "The lowest plasmon is taken as the first energy at which ε₁ rises through zero with an ε₂ under 2, or under 5 if that zero is sharp. The strongest peak of energy loss can lie far higher. Over 8 eV ε₁ often grazes zero, so the plasmon can be many eV wide, and another zero could have counted. Its energy hasn't been tested against measurement."], "values": {"unscreened_plasma_energy_of_free_electrons_eV": 2.82, "least_unscreened_plasma_energy_over_polarisations_eV": 2.15, "polarisation_of_plasmon_and_onset": "along c", "lowest_plasmon_eV": 12.52, "interband_onset_eV": null, "reflectance_percent": {"450 nm": 43, "550 nm": 53, "633 nm": 55, "650 nm": 54}, "permittivity_at_633_nm": {"ε1": 1.1, "ε2": 22}, "interband_ε2": {"0.5 eV": 45, "0.75 eV": 31, "1 eV": 36, "1.25 eV": 26, "1.5 eV": 19, "2 eV": 22, "3 eV": 10, "5 eV": 9.0}, "colour_CIELAB": {"L*": 78, "a*": 0, "b*": 10, "C*": 10}, "sunlight_absorbed_by_an_opaque_piece_percent": 47, "daylight_through_a_10_nm_film_percent": 28, "width_of_hyperbolic_range_eV": 0.0, "absorption_of_a_small_sphere_in_water_um2_per_um3": {"400 to 700 nm": 19, "700 to 1350 nm": 5.7}, "mean_interband_ε2_from_800_to_2500_nm": 31}, "structure": {"cell": {"a": 9.935, "c": 3.316}, "sites": [["Ca", "4g", 0.1717, 0.6717, 0], ["Rh", "2c", 0, 0.5, 0.5], ["Rh", "8j", 0.0664, 0.2015, 0.5], ["Ga", "2a", 0, 0, 0], ["Ge", "4g", 0.3715, 0.8715, 0]], "relaxed_in": "r²SCAN", "starting_structure": "a calculated one from the Alexandria database"}, "ground_state": {"method": "r²SCAN", "program": "dft", "energy_above_hull_meV_per_atom": 49, "magnetic_order": "none"}, "notes_on_the_results": {"notes": ["The free electrons' plasma energy is 2.82 eV (2.2 across c and 3.8 along c). The plasmon is given for light polarised along c, where the crystal conducts best. That polarisation's ε₁ first rises through zero at 0.75 eV, but with an ε₂ of 29 that is too damped to count as a plasmon. The lowest zero that is sharp, or has little loss, is the plasmon at 12.52 eV.", "For light polarised along c, the ε₂ of the transitions between bands is already over 1 at 0.3 eV, the lowest energy that is looked at, so no onset is given. A clear window, in which it stays under 1 just above the plasmon, is looked for only where the plasmon lies under 5 eV.", "At 633 nm, by axis, ε is −1.8 + 21i across c and 6.9 + 25i along c. Depending on the polarisation, it reflects 56% across c and 54% along c, a contrast of 3 points by the unrounded values.", "The absorption of a small sphere of it in water has no strong, clear peak between 0.5 and 5 eV, but rises to 44 μm² per μm³ by 5 eV. The sphere's plasmon needs ε₁ near −3.5 and a small ε₂.", "From 7.40 eV to 8 eV, the highest that is looked at, ε₁ is negative for one polarisation and positive for another, and that is the widest of several such stretches. But to count as hyperbolic it has to be larger in size than ε₂ in both, and no such range is 0.05 eV wide. Within that stretch it comes nearest at 7.76 eV, where ε is 0.16 + 4.3i across c and −2.4 + 4.3i along c."]}, "run_times": {"this_property": ["r²SCAN single point with independent-particle optics (20 atoms, 162 k-points, 316 bands, k·p interpolation between the k-points): 12 min on 4 vCPUs (Intel Xeon)."]}}